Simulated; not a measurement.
{"formula": "La3Mg3PdAu2", "space_group": "P-62m", "property": "optical response and colour of a metal", "method": {"name": "r²SCAN", "program": "dft", "known_error": "In our tests on 21 metals, its reflectance near 633 nm missed the measured one by 4 percentage points in the median, but by 19 to 28 in copper, TiN and AuAl₂, and in an earlier test by 38 in VN."}, "notes": ["The spectrum is that of independent particles, without local fields or spin–orbit coupling. The free electrons' damping isn't calculated, but taken as 0.1 eV. The transitions between bands are smeared by 0.1 eV, and their lifetimes, which would smooth peaks and dips, are left out.", "A reflectance is a flat surface's at normal incidence, and the colour is that of its mirror reflection in daylight. They and ε are means over polarisations. The film is free-standing and has that mean ε, and the sunlight is AM1.5G. The sphere is far smaller than the wavelength, and a value for a range is a mean over photon energy. The dip is the lowest clear local minimum from 390 to 750 nm, and its place is only rough.", "r²SCAN puts the filled d bands of Au too high, so any transitions from them begin too low, in a true metal by some tenths of an eV. r²SCAN misplaces the f levels of La, so the transitions from or to them are unreliable.", "The lowest plasmon is taken as the first energy at which ε₁ rises through zero with an ε₂ under 2, or under 5 if that zero is sharp. The strongest peak of energy loss can lie far higher. Over 8 eV ε₁ often grazes zero, so the plasmon can be many eV wide, and another zero could have counted. Its energy hasn't been tested against measurement."], "structure": {"cell": {"a": 7.896, "c": 4.174}, "sites": [["La", "3f", 0.4153, 0, 0], ["Mg", "3g", 0.7698, 0, 0.5], ["Pd", "1a", 0, 0, 0], ["Au", "2d", "1/3", "2/3", 0.5]], "relaxed_in": "r²SCAN", "starting_structure": "a calculated one from the Open Quantum Materials Database"}, "values": {"unscreened_plasma_energy_of_free_electrons_eV": 3.58, "least_unscreened_plasma_energy_over_polarisations_eV": 3.36, "polarisation_of_plasmon_and_onset": "along c", "lowest_plasmon_eV": 11.24, "interband_onset_eV": null, "reflectance_percent": {"450 nm": 53, "550 nm": 61, "633 nm": 61, "650 nm": 62}, "permittivity_at_633_nm": {"ε1": -7.1, "ε2": 14}, "dip_in_reflectance": {"wavelength_nm": 400, "reflectance_percent": 41}, "interband_ε2": {"0.5 eV": 76, "0.75 eV": 43, "1 eV": 30, "1.25 eV": 23, "1.5 eV": 25, "2 eV": 14, "3 eV": 6.6, "5 eV": 6.5}, "plasmonic_quality_−ε1/ε2_at_633_nm": 0.49, "colour_CIELAB": {"L*": 82, "a*": -2, "b*": 7, "C*": 7}, "sunlight_absorbed_by_an_opaque_piece_percent": 37, "daylight_through_a_10_nm_film_percent": 33, "width_of_hyperbolic_range_eV": 0.0, "absorption_of_a_small_sphere_in_water_um2_per_um3": {"400 to 700 nm": 27, "700 to 1350 nm": 5.5}, "mean_interband_ε2_from_800_to_2500_nm": 36}, "ground_state": {"method": "r²SCAN", "program": "dft", "energy_above_hull_meV_per_atom": 6, "magnetic_order": "none"}, "notes_on_the_results": {"notes": ["The free electrons' plasma energy is 3.58 eV (3.4 across c and 4.0 along c). The plasmon is given for light polarised along c, where the crystal conducts best. That polarisation's ε₁ first rises through zero at 4.10 eV, but with an ε₂ of 4.5 that is too damped to count as a plasmon. With such a loss a zero counts only if its width is under a fifth of its energy, and this one's width is 1.26 eV. The lowest zero that is sharp, or has little loss, is the plasmon at 11.24 eV.", "Up to 8 eV, the mean ε₂ of the transitions between bands has a local peak of 6.9 at 4.7 eV. For light polarised along c, the ε₂ of the transitions between bands is already over 1 at 0.3 eV, the lowest energy that is looked at, so no onset is given. A clear window, in which it stays under 1 just above the plasmon, is looked for only where the plasmon lies under 5 eV.", "At 633 nm, depending on the polarisation, it reflects 59% across c and 64% along c, a contrast of 5 points.", "Between 0.5 and 5 eV, a small sphere of it in water absorbs with its most prominent peak at 3.85 eV, where its cross-section for each volume is 77 μm² per μm³ and ε is −1.6 + 4.1i. The sphere's plasmon needs ε₁ near −3.5 and a small ε₂.", "From 4.96 eV to 5.40 eV, ε₁ is negative for one polarisation and positive for another, and that is the widest of several such stretches. But to count as hyperbolic it has to be larger in size than ε₂ in both, and no such range is 0.05 eV wide. Within that stretch it comes nearest at 5.20 eV, where ε is 0.59 + 5.5i across c and −2.4 + 7.6i along c."]}, "run_times": {"this_property": ["r²SCAN single point with independent-particle optics (9 atoms, 396 k-points, 167 bands, k·p interpolation between the k-points): 2.5 min on 4 vCPUs (AMD EPYC)."]}}